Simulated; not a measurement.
{"formula": "Pd3P2S8", "space_group": "P-3m1", "property": "relaxed structure and ground state", "method": {"name": "MS2", "program": "VASP 6.6.1", "in_general": "The crystal is relaxed with density functional theory in VASP, a plane-wave PAW code, using MS2, a meta-GGA functional, with spin. DFT starts from a learned potential's guess (PET-MAD or PET-OMat) where that lies near the starting structure, and from the starting structure too where the guess goes far. A few collinear magnetic orders are tried wherever a moment survives, and the relaxation keeps the starting symmetry unless such an order lowers it. All this is at 0 K, for perfectly ordered crystals, without zero-point energy, spin–orbit coupling, a Hubbard U or long-range dispersion forces. VASP gives the energies, forces and stresses, and our own optimiser moves the atoms and the cell, with the stress corrected for the finite cutoff. In our tests, runs on one structure settled in states up to 0.17 eV per atom apart, and volumes were up to 8% too small."}, "values": {"volume_Å3_per_atom": 24.2, "density_g_per_cm3": 3.37, "formation_energy_eV_per_atom": -0.341, "band_gap_eV": 1.87, "least_direct_gap_eV": 1.98, "magnetic_order": "none"}, "structure": {"cell": {"a": 7.008, "c": 7.398}, "sites": [["Pd", "3e", 0.5, 0, 0], ["P", "2d", "1/3", "2/3", 0.3213], ["S", "2d", "1/3", "2/3", 0.5792], ["S", "6i", 0.1827, 0.8173, 0.1808]], "relaxed_in": "MS2", "starting_structure": "a measured one from the Crystallography Open Database", "before_relaxation": {"space_group": "P-3m1", "cell": {"a": 6.836, "c": 7.239}, "sites": [["Pd", "3e", 0.5, 0, 0], ["P", "2d", "1/3", "2/3", 0.3], ["S", "2d", "1/3", "2/3", 0.58], ["S", "6i", 0.174, 0.826, 0.177]]}}, "measured": ["Measured at an unlisted temperature: a = 6.836 Å and c = 7.239 Å (Bither et al., Journal of Solid State Chemistry 3, 300, 1971; COD 1527147). The relaxed volume is 7.4% larger. In the measured cell, the relaxed fractional coordinates put every atom within 0.16 Å of its measured place."], "notes_on_the_results": {"notes": ["Relaxed Pd₃P₂S₈: space group P-3m1, 13 atoms in the primitive cell, 24.20 Å³ per atom, 3.37 g/cm³", "Neighbours: Pd has 4 S at 2.35 Å [PdS₄ square, angles 85 to 95°]. P has 4 S (1 at 1.91 and 3 at 2.10 Å). S1 has 1 P at 1.91 Å. S2 has 1 P at 2.10 Å and 2 Pd at 2.35 Å. The shortest Pd–Pd distance is 3.50 Å.", "The strongest bonds, judged by their lengths, form layers, and the shortest contact between those is Pd–S at 3.71 Å.", "DFT ends in this structure both from the starting structure and from a learned potential's guess.", "Formation energy: −0.341 eV per atom, from fcc Pd (space group Fm-3m, ferromagnetic in MS2, unlike the real metal), black P (space group Cmce; measured enthalpies usually start from red P or else from white P, which lies higher) and orthorhombic S₈ (space group Fddd).", "Magnetism: no moments survive from a start with parallel spins.", "Band gap (MS2): 1.87 eV, indirect, from A to K. The least direct gap is 1.98 eV, at K."]}, "run_times": {"this_calculation": ["VASP, MS2 single point, 2 runs (13 atoms, 18 k-points, spin-polarised, light settings): 2.5 to 2.7 min each on 4 vCPUs (AMD EPYC).", "The learned potential PET-OMat, finite-difference Hessian to precondition DFT's relaxation, 3 runs (13 atoms): 8 to 9 s each on 4 vCPUs (AMD EPYC), summing to 25 s.", "VASP, MS2 relaxation, 3 runs (13 atoms): from 4.5 min (100 k-points, 3 steps) to 5.5 min (18 k-points, 4 steps) on 16 vCPUs (AMD EPYC), summing to 15 min.", "VASP, MS2 single point with band energies (13 atoms, 36 k-points, bands at 59 k-points): 4.2 min on 16 vCPUs (AMD EPYC).", "Together these used 5.6 vCPU-hours."]}}